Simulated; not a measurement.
{"material": "amorphous SiO₂/largely crystalline HfO₂ with an oxide layer of 75% Dy and 25% La", "family": "dipole layers between amorphous silica and largely crystalline hafnia", "design": {"dopant": "La", "codopant": "Dy", "share": 75}, "added_cations_1e14_per_cm2": {"Dy": 5.44, "La": 1.81}, "method": "Learned potentials made this structure. NEP89 quenched the two films, and PET-MAD relaxed them, and then, with every mass set to 25 u, melted the middle of the stack at 5000 K, held it at 3200 K for 4.5 ps, cooled it to 1400 K in 9 ps and then to 100 K, and relaxed it. r²SCAN in our DFT code at 500 eV (PAW, Γ point, dipole correction) then relaxed it for up to 12 steps, towards 0.12 eV/Å. Atoms tagged 0 stayed where the potentials put them, and those tagged 2 moved as one body. The undoped stacks' and crystalline oxides' values were calculated beforehand in our DFT code, with the same PAW files. A threshold shift is the vacuum step of a blank, which is the same stack with a layer of HfO₂, less this stack's. The learned potential is poor for open 4f shells, so it melted Y in place of Dy, and only the DFT relaxation tells the two apart. There Dy is trivalent, with its 4f electrons held in the core, so their levels are left out of the gap.", "check_against_measurements": "This method missed its check: for six elements, differences between mean shifts were 0.32 V off, where 0.25 was allowed and predicting no change gives 0.44. That supports a large change's direction, and not its size. The other quantities are unchecked. Measured with Dy alone, in other stacks: about −0.25 V from a 1 nm cap, of which an unknown share reached the interface (Van Elshocht et al., Journal of Vacuum Science and Technology B 27, 209, 2009).", "limits": "There is no silicon channel, gate metal or fixed charge, and the layer was put at the interface by hand. The potentials have no explicit long-range electrostatics. PET-MAD's energies favour large dipoles more than r²SCAN's do, so it probably exaggerates differences between layers. The slab's free faces can set its gap. The melt's height is fixed by an assumed volume for each oxide, which the added thickness mostly repeats.", "note": "This is one small glass. Its step scatters from glass to glass by 0.6 to 1.2 V, depending on the layer, so only the mean of many is a prediction. A state's shares are as our DFT code divides it among the atoms, and another division would give other shares.", "caution": "Some of these results are doubtful; see the notes after them.", "zero_of_the_shifts": "The blank only adds HfO₂ to HfO₂, which should shift nothing, yet its vacuum step lies 0.26 ± 0.05 V from that of the stack with no layer, for an unknown cause. So the zero of these shifts is unsure by about that much, and those from the blank were mostly more negative than the measured ones.", "threshold_shift_of_all_cells_V": {"mean": -0.403, "standard_error": 0.076, "cells": 128, "mean_from_the_stack_with_no_layer": -0.138}, "r2SCAN": {"vacuum_step_hafnia_less_silica_eV": -2.177, "slab_gap_eV": 3.621, "highest_filled_state_shares": {"O": 0.96, "Si": 0.02, "Hf": 0.0, "Dy": 0.02, "La": 0.0}, "lowest_empty_state_shares": {"O": 0.39, "Si": 0.0, "Hf": 0.61, "Dy": 0.0, "La": 0.0}, "threshold_shift_V": 1.261, "largest_force_left_eV_per_angstrom": 0.593, "dopants": {"Dy": {"effective_coordination_number": 5.12, "oxygen_bond_angstrom": 2.271, "share_of_its_oxygens_on_Si": 0.5, "share_of_its_oxygens_on_Hf": 0.46}, "La": {"effective_coordination_number": 5.19, "oxygen_bond_angstrom": 2.505, "share_of_its_oxygens_on_Si": 0.4, "share_of_its_oxygens_on_Hf": 0.4}}, "Si_O_Si_bridges": 42, "oxygens_on_one_Si": 12, "O_O_bonds": 0}, "structure_from_the_learned_potentials": {"cell_angstrom": [10.5, 10.5, 30.0], "elements": "O O O O O O O O O O Si O O Si O Si O Si Si Si O O Si O Si Si O O O O O O O O O Si Si Si Si O O O O Si Si Si Si O O O O O O Si O Si Si Si O Si Si O O O Si O O O O O O O O O Hf O O Hf O O O O Hf Hf O Hf Hf O O O O O O O Hf Hf Hf O O O Hf O O O O Hf O O O O O Hf Hf O O O O Hf O O O Hf Hf O O Hf Hf O O O Hf O Hf O O Hf Hf O Hf O Hf O O O O O Dy O O O O O Dy Dy O La La Dy O Dy O Dy O O", "tags": "11111101011001100110110011000111111010000000110010101101010001010100000021221212222211112112111112211221111222121222221121212211222221111121221111111111111111111111", "positions_angstrom": [[1.862, 7.153, 15.427], [3.45, 9.263, 12.047], [1.219, 0.434, 10.44], [9.315, 9.817, 11.156], [9.877, 5.104, 11.761], [9.69, 2.078, 16.988], [4.453, 9.65, 7.201], [0.07, 4.065, 14.489], [8.537, 1.467, 6.752], [8.655, 7.214, 10.989], [4.411, 5.643, 12.645], [7.376, 3.233, 5.439], [0.946, 4.693, 7.441], [3.521, 2.577, 12.927], [5.646, 0.058, 10.94], [6.876, 3.673, 9.362], [5.668, 2.308, 6.964], [6.238, 0.905, 13.167], [1.213, 2.042, 10.744], [7.638, 4.477, 6.48], [7.599, 4.711, 10.396], [6.96, 2.119, 9.858], [7.037, 1.801, 6.224], [3.736, 7.984, 9.26], [9.517, 4.655, 13.318], [10.316, 10.238, 9.975], [4.227, 7.091, 6.853], [0.634, 2.072, 7.032], [2.06, 8.692, 7.334], [5.69, 9.791, 13.251], [3.399, 6.632, 13.577], [4.192, 5.971, 11.047], [8.509, 3.392, 13.109], [10.252, 2.172, 11.572], [8.798, 5.83, 14.182], [10.15, 5.696, 7.464], [9.239, 8.392, 12.016], [1.544, 3.213, 7.77], [5.978, 0.838, 9.611], [6.539, 0.26, 5.847], [0.088, 8.867, 9.166], [5.784, 6.479, 8.829], [7.687, 3.846, 7.978], [4.573, 2.698, 8.09], [5.006, 9.348, 11.802], [4.85, 7.071, 10.045], [0.469, 8.68, 7.584], [9.09, 5.178, 6.339], [5.649, 8.044, 11.076], [5.279, 3.87, 9.004], [2.844, 2.108, 14.315], [10.352, 9.984, 6.808], [3.898, 4.15, 12.92], [9.067, 1.907, 12.73], [9.738, 0.863, 8.939], [3.39, 6.561, 15.28], [5.798, 6.813, 7.222], [8.938, 5.695, 10.513], [4.536, 1.378, 9.046], [9.944, 0.983, 7.338], [3.575, 8.362, 7.67], [8.25, 8.576, 13.257], [6.461, 5.6, 6.393], [2.455, 2.361, 11.712], [6.073, 9.755, 7.064], [4.955, 1.811, 12.708], [9.519, 5.755, 8.958], [6.605, 8.215, 6.912], [3.15, 3.108, 7.429], [6.627, 10.364, 8.479], [1.504, 2.949, 9.358], [10.481, 7.232, 7.067], [4.723, 1.462, 22.744], [3.397, 1.886, 17.113], [1.221, 8.183, 24.133], [1.218, 9.437, 22.55], [6.786, 9.043, 16.248], [6.469, 5.598, 23.033], [1.247, 5.638, 19.027], [1.223, 6.711, 22.746], [6.469, 4.224, 24.503], [8.217, 9.439, 22.55], [9.97, 5.6, 23.033], [4.722, 2.931, 24.135], [7.109, 5.852, 16.337], [1.216, 4.073, 20.358], [9.979, 1.614, 18.946], [10.163, 8.172, 20.428], [8.22, 6.714, 22.743], [5.083, 2.643, 19.217], [7.843, 2.482, 19.507], [1.223, 4.186, 22.553], [10.045, 9.744, 16.27], [4.803, 7.821, 19.159], [1.01, 8.591, 16.617], [1.253, 9.417, 20.362], [2.897, 1.564, 19.025], [2.972, 1.784, 24.561], [2.97, 4.225, 24.512], [10.037, 2.937, 20.536], [8.338, 4.183, 20.398], [9.966, 1.785, 24.56], [2.972, 7.035, 24.561], [6.48, 5.013, 20.834], [1.673, 8.221, 18.524], [3.002, 6.73, 19.284], [4.508, 7.596, 15.892], [6.47, 9.475, 24.509], [8.221, 1.467, 22.735], [4.72, 6.714, 22.742], [2.96, 0.191, 20.844], [9.968, 0.349, 23.034], [4.635, 4.2, 20.395], [6.469, 7.033, 24.56], [9.97, 7.035, 24.559], [4.726, 9.438, 22.548], [4.717, 4.186, 22.552], [2.97, 0.349, 23.033], [3.576, 5.076, 15.829], [9.947, 5.458, 20.907], [1.219, 1.462, 22.75], [4.522, 9.34, 20.426], [4.722, 8.183, 24.133], [1.24, 2.816, 18.715], [2.971, 9.476, 24.502], [8.22, 2.933, 24.129], [6.458, 1.133, 18.999], [2.948, 2.949, 20.556], [8.22, 4.191, 22.547], [6.475, 1.782, 24.558], [8.219, 8.184, 24.134], [9.969, 4.227, 24.505], [6.473, 0.346, 23.033], [3.012, 5.466, 20.917], [10.079, 6.953, 17.08], [9.902, 6.665, 19.06], [8.425, 9.333, 20.356], [4.322, 5.217, 18.663], [1.22, 2.935, 24.137], [2.856, 8.135, 20.765], [2.971, 5.597, 23.038], [9.965, 9.476, 24.506], [8.36, 0.072, 18.746], [6.442, 1.148, 14.741], [2.282, 9.74, 15.456], [8.787, 5.032, 18.603], [9.162, 5.117, 16.276], [6.393, 1.381, 17.116], [6.471, 10.228, 20.727], [9.993, 0.164, 20.852], [0.257, 8.105, 12.485], [7.98, 7.732, 19.22], [6.376, 7.412, 17.617], [8.233, 0.371, 16.0], [1.184, 0.316, 18.855], [4.646, 10.335, 15.927], [4.885, 3.588, 16.767], [0.847, 2.065, 15.266], [4.557, 0.049, 18.8], [7.046, 7.25, 14.379], [5.848, 5.954, 13.229], [2.035, 8.525, 13.423], [9.733, 1.234, 14.07], [7.66, 1.125, 12.405]]}, "structure_after_r2SCAN": {"cell_angstrom": [10.5, 10.5, 30.0], "elements": "O O O O O O O O O O Si O O Si O Si O Si Si Si O O Si O Si Si O O O O O O O O O Si Si Si Si O O O O Si Si Si Si O O O O O O Si O Si Si Si O Si Si O O O Si O O O O O O O O O Hf O O Hf O O O O Hf Hf O Hf Hf O O O O O O O Hf Hf Hf O O O Hf O O O O Hf O O O O O Hf Hf O O O O Hf O O O Hf Hf O O Hf Hf O O O Hf O Hf O O Hf Hf O Hf O Hf O O O O O Dy O O O O O Dy Dy O La La Dy O Dy O Dy O O", "tags": "11111101011001100110110011000111111010000000110010101101010001010100000021221212222211112112111112211221111222121222221121212211222221111121221111111111111111111111", "positions_angstrom": [[2.173, 7.295, 15.332], [3.487, 9.281, 11.772], [1.174, 0.444, 10.48], [9.27, 9.823, 11.129], [9.948, 5.118, 11.57], [10.362, 3.235, 16.815], [4.453, 9.65, 7.201], [0.214, 4.206, 14.155], [8.537, 1.467, 6.752], [8.596, 7.228, 11.047], [4.552, 5.562, 12.585], [7.376, 3.233, 5.439], [0.946, 4.693, 7.441], [3.487, 2.566, 12.844], [5.76, 0.037, 10.944], [6.876, 3.673, 9.362], [5.668, 2.308, 6.964], [6.176, 0.885, 13.068], [1.156, 2.063, 10.715], [7.638, 4.477, 6.48], [7.566, 4.748, 10.382], [6.961, 2.121, 9.852], [7.037, 1.801, 6.224], [3.736, 7.984, 9.26], [9.574, 4.76, 13.122], [10.295, 10.235, 9.972], [4.227, 7.091, 6.853], [0.634, 2.072, 7.032], [2.06, 8.692, 7.334], [5.672, 9.758, 13.198], [3.584, 6.653, 13.393], [4.312, 5.887, 10.998], [8.47, 3.546, 13.004], [10.172, 2.25, 11.472], [8.96, 5.992, 13.972], [10.15, 5.696, 7.464], [9.237, 8.429, 12.026], [1.544, 3.213, 7.77], [5.978, 0.838, 9.611], [6.539, 0.26, 5.847], [0.088, 8.867, 9.166], [5.784, 6.479, 8.829], [7.687, 3.846, 7.978], [4.573, 2.698, 8.09], [5.046, 9.322, 11.724], [4.86, 7.061, 10.025], [0.469, 8.68, 7.584], [9.09, 5.178, 6.339], [5.698, 7.989, 11.078], [5.279, 3.87, 9.004], [2.819, 2.14, 14.217], [10.352, 9.984, 6.808], [3.957, 4.113, 12.89], [8.98, 2.043, 12.614], [9.738, 0.863, 8.939], [3.679, 6.693, 15.104], [5.798, 6.813, 7.222], [8.902, 5.738, 10.466], [4.536, 1.378, 9.046], [9.944, 0.983, 7.338], [3.575, 8.362, 7.67], [8.324, 8.726, 13.317], [6.461, 5.6, 6.393], [2.397, 2.41, 11.665], [6.073, 9.755, 7.064], [4.906, 1.786, 12.597], [9.519, 5.755, 8.958], [6.605, 8.215, 6.912], [3.15, 3.108, 7.429], [6.627, 10.364, 8.479], [1.504, 2.949, 9.358], [10.481, 7.232, 7.067], [5.502, 2.245, 22.262], [4.228, 2.269, 16.62], [2.0, 8.966, 23.651], [1.998, 10.22, 22.068], [7.265, 8.992, 16.144], [7.249, 6.382, 22.551], [1.938, 6.483, 18.57], [2.002, 7.495, 22.263], [7.248, 5.007, 24.021], [8.996, 10.222, 22.068], [10.75, 6.384, 22.551], [5.502, 3.715, 23.653], [7.452, 5.841, 16.102], [2.044, 4.868, 19.863], [10.739, 2.396, 18.558], [10.956, 8.988, 19.799], [8.999, 7.498, 22.261], [5.895, 3.462, 18.594], [8.641, 3.092, 19.256], [2.003, 4.969, 22.071], [10.73, 10.625, 16.031], [5.495, 8.714, 18.557], [1.414, 9.057, 16.258], [2.032, 10.231, 19.868], [3.701, 2.35, 18.5], [3.752, 2.567, 24.079], [3.749, 5.008, 24.029], [10.859, 3.729, 20.093], [9.07, 4.848, 20.001], [10.745, 2.569, 24.078], [3.752, 7.819, 24.079], [7.251, 5.806, 20.366], [2.541, 9.083, 17.892], [3.745, 7.537, 18.788], [4.85, 7.785, 15.477], [7.249, 10.259, 24.026], [9.0, 2.25, 22.252], [5.5, 7.497, 22.26], [3.757, 0.983, 20.346], [10.747, 1.132, 22.552], [5.425, 4.972, 19.855], [7.248, 7.816, 24.078], [10.75, 7.818, 24.077], [5.506, 10.222, 22.066], [5.497, 4.97, 22.07], [3.749, 1.133, 22.551], [4.024, 5.26, 15.69], [10.669, 6.199, 20.447], [1.999, 2.245, 22.268], [5.316, 10.13, 19.941], [5.501, 8.966, 23.651], [2.059, 3.6, 18.284], [3.75, 10.26, 24.02], [9.0, 3.716, 23.647], [7.234, 1.919, 18.455], [3.782, 3.748, 20.06], [9.0, 4.974, 22.065], [7.254, 2.566, 24.076], [8.999, 8.967, 23.652], [10.748, 5.01, 24.022], [7.252, 1.13, 22.55], [3.767, 6.243, 20.425], [10.454, 7.634, 16.721], [10.493, 7.356, 18.702], [9.159, 10.109, 19.908], [5.225, 6.194, 18.309], [2.0, 3.718, 23.655], [3.604, 8.928, 20.256], [3.751, 6.38, 22.556], [10.745, 10.26, 24.023], [9.104, 0.721, 18.262], [6.354, 1.124, 14.666], [2.692, 9.779, 14.878], [9.214, 5.822, 18.251], [9.684, 5.377, 16.015], [7.562, 2.146, 16.6], [7.245, 11.047, 20.284], [10.764, 0.937, 20.402], [0.262, 8.108, 12.442], [8.619, 8.379, 19.064], [7.116, 7.379, 17.691], [8.505, 0.276, 15.632], [1.952, 1.128, 18.398], [4.831, 10.221, 15.858], [5.754, 3.752, 15.655], [0.855, 2.204, 15.05], [5.401, 0.832, 18.356], [7.092, 7.295, 14.349], [5.976, 5.721, 13.284], [2.178, 8.43, 13.143], [9.629, 1.376, 13.942], [7.591, 1.228, 12.354]]}, "notes_on_the_results": {"known_limit": "Where our DFT code holds a lanthanide's 4f shell in the core, it uses pslibrary's PAW files with an added f projector. That projector was set by agreement with VASP, so a repeat in VASP isn't wholly independent. "}, "run_times": ["melt and quench of 2 cells with the learned potential PET-MAD, 64 runs (164 atoms): 2,496 to 7,906 s each on 4 vCPUs (AMD EPYC, Intel Xeon).", "r²SCAN relaxation in our DFT code, 128 runs (164 atoms): 144 to 1,318 s each on 16 vCPUs (AMD EPYC, Intel Xeon).", "HSE06 single point in our DFT code, 4 runs (164 atoms): 440 to 667 s each on 16 vCPUs (AMD EPYC)."]}